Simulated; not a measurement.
{"formula": "Ba2Cu2S3", "space_group": "C2/m", "property": "infrared spectrum", "method": {"name": "r²SCAN+rVV10, from the harmonic vibrations at Γ and the Born charges, with the response to a field in r²SCAN", "program": "dft", "known_error": "In our tests of r²SCAN on 200 measured infrared and Raman lines of 41 crystals, half of the frequencies were within 1.6% and nine in ten within 7%, soft ones worst, but no intensity was compared with a measurement."}, "notes": ["By symmetry, the optical modes are 6Ag + 3Bg, seen in Raman spectra alone; and 3Au + 6Bu, seen in infrared spectra alone.", "Only a few kinds of bond are examined in naming a mode's motion, so it may also stretch others.", "The lines are at their harmonic, transverse frequencies. Stability away from Γ wasn't calculated. Intensities are areas, averaged over directions and for a mole of the formula as it's written. A relative one has the largest as 100, and is null where symmetry forbids the line. Brackets give the direction of the field that is absorbed. Only the main shares of the kinetic energy are given.", "The remaining notes are on the crystal's structure and ground state.", "r²SCAN+rVV10 puts Cu's and Ag's filled d levels too high, so such a compound's gap is typically 0.6 to 1.1 eV too narrow, and can close."], "values": {"infrared_active_lines": 9, "strongest_line_cm-1": 210, "its_intensity_km_per_mol": 427, "total_intensity_km_per_mol": 1668, "highest_polar_longitudinal_frequency_cm-1": 329, "lines": [{"frequency_cm-1": 46, "symmetry": "Ag", "relative_intensity": null, "raman_active": true, "kinetic_energy": "Ba 54%, Cu 36%"}, {"frequency_cm-1": 73, "symmetry": "Bg", "relative_intensity": null, "raman_active": true, "kinetic_energy": "Cu 64%, S 21%, Ba 16%"}, {"frequency_cm-1": 79, "symmetry": "Au (∥ b)", "relative_intensity": 7, "raman_active": false, "kinetic_energy": "Cu 50%, Ba 33%, S 18%"}, {"frequency_cm-1": 87, "symmetry": "Bg", "relative_intensity": null, "raman_active": true, "kinetic_energy": "Ba 84%"}, {"frequency_cm-1": 93, "symmetry": "Bu (⊥ b)", "relative_intensity": 9, "raman_active": false, "kinetic_energy": "Cu 62%, Ba 33%"}, {"frequency_cm-1": 101, "symmetry": "Ag", "relative_intensity": null, "raman_active": true, "kinetic_energy": "Cu 57%, Ba 42%"}, {"frequency_cm-1": 105, "symmetry": "Bu (⊥ b)", "relative_intensity": 25, "raman_active": false, "kinetic_energy": "Cu 48%, Ba 38%"}, {"frequency_cm-1": 107, "symmetry": "Ag", "relative_intensity": null, "raman_active": true, "kinetic_energy": "Ba 80%, Cu 16%"}, {"frequency_cm-1": 152, "symmetry": "Ag", "relative_intensity": null, "raman_active": true, "kinetic_energy": "Cu 73%, Ba 17%"}, {"frequency_cm-1": 176, "symmetry": "Bu (⊥ b)", "relative_intensity": 59, "raman_active": false, "kinetic_energy": "S 82%"}, {"frequency_cm-1": 188, "symmetry": "Ag", "relative_intensity": null, "raman_active": true, "kinetic_energy": "S 84%"}, {"frequency_cm-1": 199, "symmetry": "Au (∥ b)", "relative_intensity": 59, "raman_active": false, "kinetic_energy": "S 88%"}, {"frequency_cm-1": 210, "symmetry": "Bu (⊥ b)", "relative_intensity": 100, "raman_active": false, "kinetic_energy": "S 79%, Cu 18%"}, {"frequency_cm-1": 225, "symmetry": "Bu (⊥ b)", "relative_intensity": 45, "raman_active": false, "kinetic_energy": "S 88%"}, {"frequency_cm-1": 234, "symmetry": "Ag", "relative_intensity": null, "raman_active": true, "kinetic_energy": "S 90%"}, {"frequency_cm-1": 295, "symmetry": "Au (∥ b)", "relative_intensity": 72, "raman_active": false, "kinetic_energy": "S 75%, Cu 25%", "motion": "stretches Cu–S"}, {"frequency_cm-1": 300, "symmetry": "Bg", "relative_intensity": null, "raman_active": true, "kinetic_energy": "S 77%, Cu 23%", "motion": "stretches Cu–S"}, {"frequency_cm-1": 323, "symmetry": "Bu (⊥ b)", "relative_intensity": 12, "raman_active": false, "kinetic_energy": "S 93%", "motion": "stretches Cu–S"}]}, "structure": {"cell": {"a": 13.72, "b": 4.12, "c": 6.376, "beta": 99.47}, "sites": [["Ba", "4i", 0.3552, 0, 0.7706], ["Cu", "4i", 0.1124, 0, 0.7707], ["S", "2a", 0, 0, 0], ["S", "4i", 0.3255, 0, 0.2758]], "relaxed_in": "r²SCAN+rVV10", "starting_structure": "a calculated one from the Alexandria database"}, "ground_state": {"method": "r²SCAN+rVV10", "program": "dft", "energy_above_hull_meV_per_atom": 83, "magnetic_order": "none"}, "notes_on_the_results": {"notes": ["The Born charges, as means over directions and each element's atoms, are 2.71 for Ba, 0.53 for Cu and −2.16 for S. A line's dipole needn't follow from the mean Born charges, since their principal values run from −0.17 to 0.98 for Cu and from −2.72 to −1.69 for S."]}, "run_times": {"this_property": ["r²SCAN+rVV10 finite-difference Γ-point phonons with their ground state (7 atoms, 128 k-points): 43 s on 16 vCPUs (Intel Xeon).", "r²SCAN DFPT permittivity and Born charges with their ground state (7 atoms, 128 k-points, 432-point k-mesh for the density and further k-points of its own for the field's response): 82 s on 4 vCPUs (AMD EPYC 9R45).", "Together these used 17 vCPU-minutes."]}}